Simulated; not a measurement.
{"series": "Loss of OH from In(OH)ₙCl₃₋ₙ as a radical, in the gas", "what_changes": "the number of OH ligands, n", "about": "These values are gathered from the members' own records, and the series may have further members that aren't given here. A pair of members is compared in the methods that have both. The methods disagree on it if two put it in opposite orders, each by more than any stated margin, and it's otherwise too close to tell if one is within that margin. Signs are counted likewise. A percentage is null where the mean size is within the margin. Agreement between methods doesn't show that they're right.", "quantities": [{"quantity": "the reaction's enthalpy at 298 K, in kJ/mol", "methods_and_checks": ["Single points, in Gaussian bases, on PBE0-D3(BJ) structures, with shared vibrational and spin–orbit terms. CCSD(T) is in a triple-zeta basis, with MP2's correction to quadruple zeta. A member may never have been made. The check that follows covers only the members that are marked as within it. On 36 measured main-group bond enthalpies (nearly all to H, halogens or alkyls, and none of them to Ga or In), ωB97M-V is off by a mean of 10 kJ/mol (3.1%), and passes the marks that were set beforehand."], "members": [{"member": "InCl2(OH)", "ωB97M-V": 342.8, "PBE0-D3(BJ)": 326.4, "r²SCAN-D4": 328.0, "ωB97M(2)": 348.8, "CCSD(T)": 344.1}, {"member": "InCl(OH)2", "ωB97M-V": 344.5, "PBE0-D3(BJ)": 328.8, "r²SCAN-D4": 328.4, "ωB97M(2)": 349.9, "CCSD(T)": 346.8}, {"member": "In(OH)3", "ωB97M-V": 345.8, "PBE0-D3(BJ)": 329.1, "r²SCAN-D4": 326.3, "ωB97M(2)": 350.6, "CCSD(T)": 349.4}], "agreement": {"margin": 4.0, "all methods": {"on_each_member's_sign": {"agree": 3, "disagree": 0}, "on_each_pair's_order": {"agree": 0, "disagree": 0, "too_close_to_tell": 3}}, "PBE0-D3(BJ) against ωB97M-V": {"on_each_member's_sign": {"agree": 3, "disagree": 0}, "on_each_pair's_order": {"agree": 0, "disagree": 0, "too_close_to_tell": 3}, "mean_difference": -16.3, "mean_absolute_difference_as_percent_of_the_mean_size": 4.7, "mean_absolute_difference_in_changes_between_members_as_percent_of_their_mean_size": null}, "r²SCAN-D4 against ωB97M-V": {"on_each_member's_sign": {"agree": 3, "disagree": 0}, "on_each_pair's_order": {"agree": 0, "disagree": 0, "too_close_to_tell": 3}, "mean_difference": -16.8, "mean_absolute_difference_as_percent_of_the_mean_size": 4.9, "mean_absolute_difference_in_changes_between_members_as_percent_of_their_mean_size": null}, "ωB97M(2) against ωB97M-V": {"on_each_member's_sign": {"agree": 3, "disagree": 0}, "on_each_pair's_order": {"agree": 0, "disagree": 0, "too_close_to_tell": 3}, "mean_difference": 5.4, "mean_absolute_difference_as_percent_of_the_mean_size": 1.6, "mean_absolute_difference_in_changes_between_members_as_percent_of_their_mean_size": null}, "CCSD(T) against ωB97M-V": {"on_each_member's_sign": {"agree": 3, "disagree": 0}, "on_each_pair's_order": {"agree": 0, "disagree": 0, "too_close_to_tell": 3}, "mean_difference": 2.4, "mean_absolute_difference_as_percent_of_the_mean_size": 0.7, "mean_absolute_difference_in_changes_between_members_as_percent_of_their_mean_size": null}}}, {"quantity": "the length of the bond that breaks, in Å", "methods_and_checks": ["Relaxed in PBE0-D3(BJ), in the DFT code. On 33 measured gas-phase bond lengths, PBE0-D3(BJ) is off by a mean of 0.009 Å (0.5%), and passes the marks that were set beforehand."], "members": [{"member": "InCl2(OH)", "PBE0-D3(BJ)": 1.962}, {"member": "InCl(OH)2", "PBE0-D3(BJ)": 1.962}, {"member": "In(OH)3", "PBE0-D3(BJ)": 1.974}]}]}